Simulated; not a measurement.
{"formula": "Sr4AmTi5O15", "space_group": "C2/m", "property": "orbital make-up of the electronic states", "method": {"name": "r²SCAN+U (U = 1.4 eV on Ti), with Löwdin's projections of the states", "program": "our DFT code", "known_error": "In our tests on eleven compounds of Cr to Ni, VASP's U, which acts on other orbitals than our DFT code's, gave the d states 1 to 9 points more of the valence edge, in one made the lowest empty state another band's, and moved the d states' centre up by up to 0.4 eV and the anion's p down by up to 0.6 in the five where those were compared, while another choice of orbitals often changes a share by 10 to 60% of itself."}, "notes": ["Our DFT code projects the states on free atoms' orbitals, made orthogonal by Löwdin's method, and our own script averages over energy, so counts and shares are approximate.", "A shell's centre is the mean energy of the middle 80% of its filled states, over all its element's atoms, and its marks are the means around their 10% and 90% points. Its count includes its share of the bonds, so a formally empty shell has one too.", "What a shell has below the lowest energy that is counted, as in the 2s bands of N, O and F, is left out, so its count can be short.", "Energies are from the Fermi level, and states are counted down to −12 eV. A shell may have gaps between its marks, so its centre is a mean and needn't be a level. Weight in a distant band can pull a mark far out, and the centre too.", "The U lowers the filled states of the shell that it acts on and raises the empty ones, so these figures depend on its size.", "In reality the 5f states of Am are much changed by spin–orbit coupling and by correlation, which are left out, so their figures are only a rough guide.", "Densities of states are of both spins, and are converged to about 5%, except beside narrow peaks and in dips. Those at the Fermi level are averaged over about 0.1 eV, so beside a steep edge they take in its tail.", "The rest of the states lies in shells that aren't named, such as most elements' outer s, or in no orbital, as between the atoms. Most metals' empty p shells aren't projected on, so their neighbours' counts and shares take in part of that weight.", "The empty d shell of Sr is projected on for the shares, and not for the counts.", "The d shells of Sr and Am are wide enough to take in part of the neighbours' states, so their weight in the filled states and at the Fermi level can be too high.", "The remaining notes are on the crystal's structure and ground state.", "Nearly all the compounds of Am from which the hull is built are copies of like elements' compounds, so a missing competing phase is likelier than usual.", "A partly filled 5f shell has several states in r²SCAN, and a calculation can end in one that is up to 0.1 eV per atom above the lowest, with another gap and another ranking of the magnetic orders. In our tests against measurement, r²SCAN bound trivalent americium too weakly, by about 0.8 eV for each Am atom, and tetravalent by 0.4. So it can make americium divalent where it really isn't.", "The ground state's moments on americium are the spins alone, without the orbital moments that spin–orbit coupling brings. In trivalent americium, the usual kind, the orbital moment cancels the spin, so americium may really have no moment.", "r²SCAN puts the filled 5f levels of americium too high and the empty ones too low, which can close a gap, and then makes its magnetic order unreliable.", "r²SCAN+U can choose the wrong magnetic order, or give one to a crystal that really has none."], "caution": "The crystal's structure or ground state is in some doubt; see the notes after the results.", "structure": {"cell": {"a": 16.596, "b": 5.53, "c": 6.777, "beta": 105.79}, "sites": [["Sr", "4i", 0.2001, 0, 0.8], ["Sr", "4i", 0.3997, 0, 0.5997], ["Am", "2a", 0, 0, 0], ["Ti", "2c", 0, 0, 0.5], ["Ti", "4i", 0.2, 0, 0.3005], ["Ti", "4i", 0.3998, 0, 0.1], ["O", "2b", 0, 0.5, 0], ["O", "4f", 0.25, 0.25, 0.5], ["O", "4i", 0.0998, 0, 0.4], ["O", "4i", 0.2995, 0, 0.1979], ["O", "8j", 0.0495, 0.249, 0.7019], ["O", "8j", 0.1485, 0.2486, 0.1002]], "relaxed_in": "r²SCAN+U (U = 1.4 eV on Ti)", "starting_structure": "a guess, made by putting other elements into another crystal's structure, with its cell estimated from like compounds, by learned potentials and a fit to DFT's volumes"}, "values": {"filled_shells": {"Am 6d": {"electrons_per_atom": 0.9, "centre_eV": -5.46, "lower_mark_eV": -6.9, "upper_mark_eV": -3.7}, "Am 5f": {"electrons_per_atom": 6.7, "centre_eV": -0.35, "lower_mark_eV": -1.1, "upper_mark_eV": -0.2}, "Ti 3d": {"electrons_per_atom": 1.9, "centre_eV": -5.95, "lower_mark_eV": -7.0, "upper_mark_eV": -3.7}, "O 2p": {"electrons_per_atom": 5.0, "centre_eV": -4.97, "lower_mark_eV": -6.8, "upper_mark_eV": -3.3}}, "states_at_the_fermi_level_per_eV_per_atom": 0.17, "mean_states_per_eV_per_atom_in_ranges_from_the_fermi_level": {"−1.5 to 0 eV": 0.19, "−0.3 to 0 eV": 0.42, "0 to 0.3 eV": 0.21, "0 to 1.5 eV": 0.39}, "shares_at_the_fermi_level_percent": {"Am 5f": 49, "Ti 3d": 45, "O 2p": 4, "Sr 4d": 1, "Am 6d": 1, "the rest": 1}, "states_at_the_fermi_level_per_eV_per_atom_of_its_element": {"Sr 4d": 0.015, "Am 6d": 0.025, "Am 5f": 2.13, "Ti 3d": 0.39, "O 2p": 0.012}}, "ground_state": {"method": "r²SCAN+U", "program": "our DFT code", "energy_above_hull_meV_per_atom": 3, "magnetic_order": "ferromagnetic", "kind_of_order_is_decided_in_this_method": false}, "notes_on_the_results": {"notes": ["Within 1.5 eV of the Fermi level the density of states, per eV and atom and averaged over about 0.1 eV, is highest (0.88) at the upper end of that range. Unaveraged, it is under 0.002, as in a gap or a very light band, from about −2.68 to −0.68 eV.", "The remaining notes are on the crystal's structure and ground state.", "The magnetic order is undecided, since the lowest states are too close to rank with confidence.", "The crystal comes out as a metal with its U, which suits insulators: a U favours moments, and an order of charges or orbitals that would open a gap can be missed.", "Spin–orbit coupling takes the ground state's density of states at the Fermi level from 0.17 to 0.25 per eV per atom."]}, "run_times": {"this_property": ["Our DFT code, r²SCAN+U single point with density of states, 2 runs (25 atoms, 294 k-points, 1,690-point k-mesh for the density of states, spin-polarised): 4.7 to 11 min each on 16 vCPUs.", "Of these, the runs added for the analysis of the shells (methods run: r²SCAN+U) used 74 vCPU-minutes.", "Of these, the runs added for the analysis of the Fermi level (methods run: r²SCAN+U) used 2.9 vCPU-hours.", "A calculation may also rest on runs that weren't added for it."]}}